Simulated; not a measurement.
{"formula": "Li2AgHgF6", "space_group": "P1", "property": "effective masses", "method": {"name": "r²SCAN without spin–orbit coupling or phonons, as the bare bands' conductivity masses, averaged over each edge's carriers at 300 K", "program": "The DFT code and BoltzTraP2 26.3.1"}, "notes": ["A carrier's mass is the harmonic mean over directions.", "The distance to the next band is the least at one k-point, among the states within 0.1 eV of the edge.", "Spin–orbit coupling on its heavy atoms can change the masses markedly.", "The moments are held in their order, which a real crystal may have lost at 300 K. Another order, even of nearly the same energy, can halve or double a heavy mass.", "Values are capped at 50 mₑ. A heavier mass is only rough, and the interpolation's noise can make it far too light.", "The remaining notes are on the crystal's structure and ground state.", "r²SCAN can choose the wrong magnetic order, or give one to a crystal that really has none."], "caution": "Some of these results are doubtful; see the notes after them.", "values": {"electron_mass_mₑ": 13, "electron_masses_by_direction_mₑ": {"at 11° from [1−11]": 7.3, "at 21° from [10−1]": 13, "at 16° from the normal to the bc plane": "over 50"}, "electron_density_of_states_mass_mₑ": 10, "effective_density_of_conduction_states_at_300_K_per_cm3": 8e+20, "distance_to_the_next_conduction_band_of_its_spin_eV": 1.44, "hole_mass_mₑ": 4.7, "hole_masses_by_direction_mₑ": {"at 8° from [01−1]": 2.9, "at 6° from [011]": 4.0, "at 7° from the normal to the bc plane": 28}, "hole_density_of_states_mass_mₑ": 5.3, "effective_density_of_valence_states_at_300_K_per_cm3": 3.1e+20, "distance_to_the_next_valence_band_of_its_spin_eV": 0.22}, "structure": {"cell": {"a": 5.391, "b": 5.414, "c": 5.62, "alpha": 90.45, "beta": 115.27, "gamma": 117.75}, "sites": [["Li", "1a", 0, 0, 0], ["Li", "1a", 0.0146, 0.4403, 0.4978], ["Ag", "1a", 0.5508, 0.7402, 0.3304], ["Hg", "1a", 0.5427, 0.2395, 0.8253], ["F", "1a", 0.002, 0.29, 0.1845], ["F", "1a", 0.0563, 0.1834, 0.7134], ["F", "1a", 0.371, 0.9834, 0.1146], ["F", "1a", 0.4016, 0.7967, 0.6102], ["F", "1a", 0.747, 0.5166, 0.5777], ["F", "1a", 0.7499, 0.685, 0.1001]], "relaxed_in": "r²SCAN", "starting_structure": "a calculated one from the Alexandria database"}, "ground_state": {"method": "r²SCAN", "program": "dft", "energy_above_hull_meV_per_atom": 58, "magnetic_order": "antiferromagnetic"}, "notes_on_the_results": {"notes": ["Electrons: 7.27 mₑ at 11° from [1−11], 12.7 at 21° from [10−1] and 63 at 16° from the normal to the bc plane, with a harmonic mean of 12.9. Their density-of-states mass, with all bands and valleys, is 10.0 mₑ. At the edge's own wavevector, the next band of its spin lies 2.74 eV higher. Among the states within 0.1 eV of the edge, that vertical distance falls to about 1.44 eV.", "The gap of these bands, 1.15 eV, is well under HSE06's, 2.84, so their edges may be other states than the real ones, or have other shapes.", "The magnetic cell is twice as large as the crystal's primitive cell. That folds the bands, so the next band can be the same one, brought from another wavevector.", "The remaining notes are on the crystal's structure and ground state.", "Without a U, the gap in r²SCAN of a compound with moments on an open d shell can be several times too narrow."], "on_the_method": {"known_error": "We have no test on magnets or on bands as narrow as its electrons' and holes', whose masses depend strongly on the functional, and whose real carriers often hop as small polarons."}}, "run_times": {"this_property": ["r²SCAN single point with band energies, 4 runs (20 atoms, 168 k-points, spin-polarised): from 63 s (bands at 114 k-points) to 3.0 min (bands at 299 k-points) on 16 vCPUs (Intel Xeon), summing to 8.1 min.", "BoltzTraP2, band interpolation and Boltzmann transport (20 atoms, 6 bands, 373 irreducible k-points): 5 s on 4 vCPUs (AMD EPYC).", "Together these used 2.2 vCPU-hours."]}}